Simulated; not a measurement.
{"formula": "La2AuSn2", "space_group": "C2/m", "property": "Mössbauer parameters", "of": {"nucleus": "119Sn"}, "method": {"name": "r²SCAN", "program": "dft", "known_error": "In our tests its isomer shifts missed 27 measured ones by 0.12 mm/s on average, and its splittings were typically a quarter off, and too large for tin(II)."}, "notes": ["The parameters are for atoms at rest. Velocities are for the γ ray of 23.87 keV. The splitting has the sign of eQVzz, for the excited level's tabulated quadrupole moment Q of −132 mb (Stone, IAEA, INDC(NDS)-0833, 2021). A site's number counts its element's sites in the structure's order.", "The hyperfine field rests on the calculated magnetic order, leaves out its orbital and dipolar parts, and isn't given as a value. At Sb in Pd₂MnSb it was 15% too large (Phys. Rev. C 13, OSTI 7362589).", "The isomer shift is against CaSnO₃ or SnO₂, from the density at the nucleus by a straight line that is fitted to the measured shifts of 27 sites. How well it ranks similar crystals hasn't been tested.", "Spin–orbit coupling is left out, which can move the gradients at and beside Au and Sn. In our tests it moved some heavy elements' by next to nothing, and Bi's in Bi₂Se₃ by over half.", "The gradients are those of the magnetic state, whose order, uneven filling of the orbitals or slight distortion can give a site a gradient or an asymmetry that the structure's symmetry forbids.", "Where the asymmetry is near 1, the signs and Vzz's axis say little.", "The remaining notes are on the crystal's structure and ground state.", "r²SCAN can give a metal moments that are too large, or that the real one lacks, and can choose the wrong order."], "caution": "The crystal's structure or ground state is in some doubt; see the notes after the results.", "structure": {"cell": {"a": 11.612, "b": 4.766, "c": 11.561, "beta": 117.91}, "sites": [["La", "4i", 0.0101, 0, 0.3299], ["La", "4i", 0.1858, 0, 0.1079], ["Au", "4i", 0.277, 0, 0.66], ["Sn", "4i", 0.3537, 0, 0.4425], ["Sn", "4i", 0.4756, 0, 0.1169]], "relaxed_in": "r²SCAN", "starting_structure": "a calculated one from the Alexandria database"}, "values": {"sites": {"Sn1": {"isomer_shift_mm_per_s": 1.88, "quadrupole_splitting_mm_per_s": -1.33, "Vzz_1e21_V_per_m2": 15.7, "asymmetry": 0.35, "Vzz_axis": "at 68° to its shortest bond (to Au)", "contact_hyperfine_field_T": null}, "Sn2": {"isomer_shift_mm_per_s": 1.9, "quadrupole_splitting_mm_per_s": 1.34, "Vzz_1e21_V_per_m2": -14.2, "asymmetry": 0.93, "Vzz_axis": "along b", "contact_hyperfine_field_T": null}}, "mean_isomer_shift_mm_per_s": 1.89}, "ground_state": {"method": "r²SCAN", "program": "dft", "energy_above_hull_meV_per_atom": 36, "magnetic_order": "ferromagnetic", "kind_of_order_is_decided_in_this_method": false}, "notes_on_the_results": {"notes": ["At Sn1 the calculation gives a contact hyperfine field of +1.7 T, counted as positive along the crystal's net spin moment.", "At Sn2 the calculation gives a contact hyperfine field of −6.3 T, counted as positive along the crystal's net spin moment.", "By Löwdin's projections, Sn1's valence shell holds 1.44 s and 3.04 p electrons, of which the p orbital along the axis of Vzz holds 0.86 electrons, and the two across it 1.09 each on average; Sn2's valence shell holds 1.38 s and 3.05 p electrons, of which the p orbital along the axis of Vzz holds 1.11 electrons, and the two across it 0.97 each on average. These counts move charge from anions to cations, so they compare only between sites with like neighbours, and to about 0.03 electron. In our tests such counts followed large changes of a gradient, but not always those of about 10%. In a few test crystals an s electron was worth about +3.6 mm/s of shift, and a p electron −0.4.", "The remaining notes are on the crystal's structure and ground state.", "The magnetic order is undecided, since the lowest states are too close to rank with confidence."]}, "run_times": {"this_property": ["r²SCAN single point with electric field gradients, 2 runs (10 atoms, spin-polarised): 1.8 min (800 k-points) and 4.8 min (1,512 k-points) on 16 vCPUs (AMD EPYC).", "r²SCAN single point (10 atoms, 484 k-points, spin-polarised): 1.9 min on 16 vCPUs (AMD EPYC).", "Together these used 2.3 vCPU-hours."]}}